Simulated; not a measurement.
{"formula": "SrRuRhP2", "space_group": "I-4m2", "property": "relaxed structure and formation energy", "method": {"name": "r²SCAN", "program": "dft", "known_error": "On compounds other than oxides and halides in our tests, it missed measured formation enthalpies by 0.06 eV per atom and volumes by 1.6% on average. Its competing phases and elements may have used one too. Put on one zero, their energies agreed within 0.13 meV per atom in nine of ten, but about one magnetic run in fifty ended in another state."}, "notes": ["A learned potential took the relaxation's first steps, and DFT finished it. No distortion of lower symmetry was looked for, except any that an order of spins or orbitals brings, so the crystal may be unstable against one.", "The hull is built from a list of measured and predicted phases of these elements, in the same method. Most of those were relaxed by a learned potential and then loosely by DFT, which in a few left the potential's cell as it was.", "In our tests the cohesive energies of 22 transition metals missed by 0.4 eV per atom on average, and a compound carries its elements' errors in proportion.", "The states at the Fermi level are averaged over about 0.1 eV.", "Our list of phases has no other structure of this formula, so none was compared."], "values": {"formation_energy_eV_per_atom": -1.086, "energy_above_hull_meV_per_atom": 0, "cohesive_energy_eV_per_atom": 5.15, "band_gap_eV": 0.0, "states_at_fermi_level_per_eV_per_atom": 0.3, "unenhanced_sommerfeld_coefficient_mJ_per_K2_per_mol_of_atoms": 0.72, "density_g_per_cm3": 6.33, "volume_Å3_per_atom": 18.56, "magnetic_order": "none", "dimensions_of_bonding": 3, "is_polar": false, "nearest_neighbours_Å": {"Rh–P": 2.32, "Ru–P": 2.32, "Sr–P": 3.3}, "neighbours": {"Sr": "8 P at 3.30 Å [SrP₈ cube]", "Ru": "4 P at 2.32 Å and 4 Rh at 2.80 Å [RuP₄ tetrahedron, angles 106 to 117°]", "Rh": "4 P at 2.32 Å and 4 Ru at 2.80 Å [RhP₄ tetrahedron, angles 106 to 117°]", "P": "2 Ru at 2.32 Å, 2 Rh at 2.32 Å and 4 Sr at 3.30 Å"}, "shortest_distances_of_other_pairs_Å": {"Sr–Ru": 3.56, "Sr–Rh": 3.56, "Sr–Sr": 3.96, "Ru–Ru": 3.96, "Rh–Rh": 3.96}, "lowest_mixture_of_other_formulas": [{"formula": "SrRh2P2", "space_group": "P3_221", "share_of_atoms": 0.5, "formation_energy_eV_per_atom": -1.105, "structure_is_by_analogy": true}, {"formula": "SrRu2P2", "space_group": "I4/mmm", "share_of_atoms": 0.5, "formation_energy_eV_per_atom": -1.045, "structure_is_from": "the Materials Project"}], "energy_above_that_mixture_meV_per_atom": -10}, "structure": {"cell": {"a": 3.965, "c": 11.81}, "sites": [["Sr", "2a", 0, 0, 0], ["Ru", "2c", 0, 0.5, 0.25], ["Rh", "2d", 0, 0.5, 0.75], ["P", "4e", 0, 0, 0.3528]], "relaxed_in": "r²SCAN", "before_relaxation": {"source": "a calculated one from the Open Quantum Materials Database", "space_group": "I-4m2", "cell": {"a": 3.996, "c": 11.735}, "sites": [["Sr", "2a", 0, 0, 0], ["Ru", "2c", 0, 0.5, 0.25], ["Rh", "2d", 0, 0.5, 0.75], ["P", "4e", 0, 0, 0.3552]]}}, "notes_on_the_results": {"notes": ["Through its 8 P, Sr shares faces with 4 Sr, edges with 4 Sr, 4 Ru and 4 Rh, and corners with 8 Ru and 8 Rh. Through its 4 P, Ru shares edges with 4 Sr and 4 Rh, and corners with 8 Sr and 4 Ru (Ru–P–Ru 117°). Through its 4 P, Rh shares edges with 4 Sr and 4 Ru, and corners with 8 Sr and 4 Rh (Rh–P–Rh 117°).", "The formation energy is relative to fcc Sr (ferromagnetic in r²SCAN, unlike the real metal; the moments lower that metal by about 8 meV per Sr atom), hcp Ru, fcc Rh and black P (measured enthalpies usually start from red P or else from white P, which lies higher).", "No lower state came from starting with parallel or opposed spins."]}, "run_times": {"relaxation_and_ground_state": ["The learned potential PET-MAD, first guess at the structure, which DFT may not use (5 atoms): 11 s on 4 vCPUs (Intel Xeon).", "r²SCAN single point, 10 runs: from 7 s (5 atoms, 100 k-points, spin-polarised) to 21 s (10 atoms, 200 k-points, spin-polarised, light settings) on 4 vCPUs (AMD EPYC), summing to 2.0 min.", "r²SCAN single point (10 atoms, 288 k-points, spin-polarised, light settings): 16 s on 16 vCPUs (AMD EPYC).", "r²SCAN relaxation (5 atoms, 400 k-points, 6 steps): 17 s on 4 vCPUs (AMD EPYC).", "r²SCAN single point with band energies (5 atoms, 512 k-points, bands at 210 k-points): 25 s on 4 vCPUs (AMD EPYC).", "Together these used 16 vCPU-minutes."]}}